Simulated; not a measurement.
{"series": "Crystals of M(C4H11N)(Me)Cl2 (C4H11N is CC(C)(C)N; Me is [CH3-])", "what_changes": "the metal M, or the crystal's form", "about": "These values are gathered from the members' own records, and the series may have further members that aren't given here. A pair of members is compared in the methods that have both. The methods disagree on it if two put it in opposite orders, each by more than any stated margin, and it's otherwise too close to tell if one is within that margin. Signs are counted likewise. A percentage is null where the mean size is within the margin. Agreement between methods doesn't show that they're right.", "quantities": [{"quantity": "the static energy of sublimation, in kJ/mol", "methods_and_checks": ["Plane-wave PAW DFT in VASP 6.6.1, at 520 eV, without spin–orbit coupling. rev-vdW-DF2 relaxed the crystal, with its cell and in its starting symmetry unless a mode at Γ proved clearly unstable, and the free molecule. r²SCAN-D4, r²SCAN+rVV10 and, in all but the dearest crystals, PBE0-D4 are single points on those structures. The compound is taken to stay this crystal and to evaporate whole: melting, other crystal forms, the loss of a ligand and decomposition weren't calculated, so a value doesn't show that it can be sublimed. In a check against measurements, rev-vdW-DF2 met our marks for enthalpies and temperatures, but missed our mark for changes between like compounds. They're mostly halides, carbonyls, cyclopentadienyls and β-diketonates, with no amide or alkoxide. Some vibrations, single points and gases' shapes were redone after its first scores. On 69 measured crystals the enthalpy's mean error was 13% in rev-vdW-DF2, 13% in r²SCAN-D4, 19% in r²SCAN+rVV10 and 11% in PBE0-D4, with biases of +8%, +3%, +17% and +3%. Part of that is the measurements', as two of one compound differ by 13% on average, in the 39 that have several. In rev-vdW-DF2 the change between 92 like pairs was off by 14 kJ/mol (81% of its mean size), with the right sign in 40 of the 53 changes of 10 kJ/mol or more. On 29, the kelvins at which a measured pressure is reached were off by 8%, 12%, 8% and 12%, in that order of methods, and the pressures by a mean 1.0, 1.6, 1.0 and 1.7 powers of ten. For the 16 metal-organics, hypothetical packings included, log10 of the calculated pressure over the measured one averaged +1.2, +1.9, +0.1 and +2.4, and 9 M(acac)3's entropies of sublimation were 12 to 20% too high, which r²SCAN+rVV10's high enthalpies offset. Hypothetical packings were off by 24% in 25 enthalpies and 15% in 6 temperatures, in rev-vdW-DF2. The worst temperature, ZrBr4's, was off by -44%."], "members": [{"member": "Al(C4H11N)(Me)Cl2 in P2_12_12_1, COD 4063062", "rev-vdW-DF2": 115.4, "r²SCAN-D4": 105.7, "r²SCAN+rVV10": 116.1, "PBE0-D4": 105.7}, {"member": "Ga(C4H11N)(Me)Cl2 in P2_12_12_1, hypothetical, packed as its analogue in COD 4063062", "rev-vdW-DF2": 117.8, "r²SCAN-D4": 112.3, "r²SCAN+rVV10": 121.2, "PBE0-D4": 114.4}], "agreement": {"margin": 2.0, "all methods": {"on_each_member's_sign": {"agree": 2, "disagree": 0}, "on_each_pair's_order": {"agree": 1, "disagree": 0}}, "r²SCAN-D4 against rev-vdW-DF2": {"on_each_member's_sign": {"agree": 2, "disagree": 0}, "on_each_pair's_order": {"agree": 1, "disagree": 0}, "mean_difference": -7.6, "mean_absolute_difference_as_percent_of_the_mean_size": 6.5, "mean_absolute_difference_in_changes_between_members_as_percent_of_their_mean_size": 175.0}, "r²SCAN+rVV10 against rev-vdW-DF2": {"on_each_member's_sign": {"agree": 2, "disagree": 0}, "on_each_pair's_order": {"agree": 1, "disagree": 0}, "mean_difference": 2.05, "mean_absolute_difference_as_percent_of_the_mean_size": 1.8, "mean_absolute_difference_in_changes_between_members_as_percent_of_their_mean_size": 112.5}, "PBE0-D4 against rev-vdW-DF2": {"on_each_member's_sign": {"agree": 2, "disagree": 0}, "on_each_pair's_order": {"agree": 1, "disagree": 0}, "mean_difference": -6.55, "mean_absolute_difference_as_percent_of_the_mean_size": 5.6, "mean_absolute_difference_in_changes_between_members_as_percent_of_their_mean_size": 262.5}}}, {"quantity": "the temperature at which the crystal's vapour pressure is 133 Pa, in K", "methods_and_checks": ["Plane-wave PAW DFT in VASP 6.6.1, at 520 eV, without spin–orbit coupling. rev-vdW-DF2 relaxed the crystal, with its cell and in its starting symmetry unless a mode at Γ proved clearly unstable, and the free molecule. r²SCAN-D4, r²SCAN+rVV10 and, in all but the dearest crystals, PBE0-D4 are single points on those structures. The compound is taken to stay this crystal and to evaporate whole: melting, other crystal forms, the loss of a ligand and decomposition weren't calculated, so a value doesn't show that it can be sublimed. Every method shares rev-vdW-DF2's harmonic vibrations. The crystal has no thermal expansion or disorder, which overstates the entropy of sublimation and the pressure. The gas is ideal, with one conformer and any mirror image. Above its melting point the real pressure is the liquid's, which is lower. In a check against measurements, rev-vdW-DF2 met our marks for enthalpies and temperatures, but missed our mark for changes between like compounds. They're mostly halides, carbonyls, cyclopentadienyls and β-diketonates, with no amide or alkoxide. Some vibrations, single points and gases' shapes were redone after its first scores. On 69 measured crystals the enthalpy's mean error was 13% in rev-vdW-DF2, 13% in r²SCAN-D4, 19% in r²SCAN+rVV10 and 11% in PBE0-D4, with biases of +8%, +3%, +17% and +3%. Part of that is the measurements', as two of one compound differ by 13% on average, in the 39 that have several. In rev-vdW-DF2 the change between 92 like pairs was off by 14 kJ/mol (81% of its mean size), with the right sign in 40 of the 53 changes of 10 kJ/mol or more. On 29, the kelvins at which a measured pressure is reached were off by 8%, 12%, 8% and 12%, in that order of methods, and the pressures by a mean 1.0, 1.6, 1.0 and 1.7 powers of ten. For the 16 metal-organics, hypothetical packings included, log10 of the calculated pressure over the measured one averaged +1.2, +1.9, +0.1 and +2.4, and 9 M(acac)3's entropies of sublimation were 12 to 20% too high, which r²SCAN+rVV10's high enthalpies offset. Hypothetical packings were off by 24% in 25 enthalpies and 15% in 6 temperatures, in rev-vdW-DF2. The worst temperature, ZrBr4's, was off by -44%."], "members": [{"member": "Al(C4H11N)(Me)Cl2 in P2_12_12_1, COD 4063062", "rev-vdW-DF2": 417.0, "r²SCAN-D4": 380.0, "r²SCAN+rVV10": 419.0, "PBE0-D4": 380.0}, {"member": "Ga(C4H11N)(Me)Cl2 in P2_12_12_1, hypothetical, packed as its analogue in COD 4063062", "rev-vdW-DF2": 416.0, "r²SCAN-D4": 396.0, "r²SCAN+rVV10": 429.0, "PBE0-D4": 403.0}], "agreement": {"margin": 5.0, "all methods": {"on_each_member's_sign": {"agree": 2, "disagree": 0}, "on_each_pair's_order": {"agree": 0, "disagree": 0, "too_close_to_tell": 1}}, "r²SCAN-D4 against rev-vdW-DF2": {"on_each_member's_sign": {"agree": 2, "disagree": 0}, "on_each_pair's_order": {"agree": 0, "disagree": 0, "too_close_to_tell": 1}, "mean_difference": -28.5, "mean_absolute_difference_as_percent_of_the_mean_size": 6.8, "mean_absolute_difference_in_changes_between_members_as_percent_of_their_mean_size": null}, "r²SCAN+rVV10 against rev-vdW-DF2": {"on_each_member's_sign": {"agree": 2, "disagree": 0}, "on_each_pair's_order": {"agree": 0, "disagree": 0, "too_close_to_tell": 1}, "mean_difference": 7.5, "mean_absolute_difference_as_percent_of_the_mean_size": 1.8, "mean_absolute_difference_in_changes_between_members_as_percent_of_their_mean_size": null}, "PBE0-D4 against rev-vdW-DF2": {"on_each_member's_sign": {"agree": 2, "disagree": 0}, "on_each_pair's_order": {"agree": 0, "disagree": 0, "too_close_to_tell": 1}, "mean_difference": -25.0, "mean_absolute_difference_as_percent_of_the_mean_size": 6.0, "mean_absolute_difference_in_changes_between_members_as_percent_of_their_mean_size": null}}}]}